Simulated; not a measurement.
{"formula": "ScTa3C4", "space_group": "Cmmm", "property": "electric field gradients and quadrupole couplings", "method": {"name": "r²SCAN", "program": "dft", "known_error": "In our tests on 74 crystals, 83 quadrupole couplings of various elements lay typically 10% from the measured ones, and within 25% four times in five, though small ones can be far off."}, "notes": ["The gradients are for atoms at rest. Vzz is the tensor's principal value of largest size. A coupling is the size of eQVzz/h, for the isotope's tabulated quadrupole moment Q (Stone, IAEA, INDC(NDS)-0833, 2021). A site's number counts its element's sites in the structure's order.", "Spin–orbit coupling is left out, which can move the gradients at and beside Ta. In our tests it moved some heavy elements' by next to nothing, and Bi's in Bi₂Se₃ by over half."], "caution": "Some of these results are doubtful; see the notes after them.", "values": {"sites": {"Sc": {"Vzz_1e21_V_per_m2": 0.27, "asymmetry": 0.63, "Vzz_axis": "along a", "isotope": "45Sc", "quadrupole_coupling_size_MHz": 1.41, "highest_NQR_line_MHz": 0.29}, "Ta1": {"Vzz_1e21_V_per_m2": -4.24, "asymmetry": 0.4, "isotope": "181Ta", "quadrupole_coupling_size_MHz": 325, "highest_NQR_line_MHz": 68.5}, "Ta2": {"Vzz_1e21_V_per_m2": -5.98, "asymmetry": 0.31, "isotope": "181Ta", "quadrupole_coupling_size_MHz": 458, "highest_NQR_line_MHz": 97.2}, "C1": {"Vzz_1e21_V_per_m2": -0.04, "asymmetry": 0.2}, "C2": {"Vzz_1e21_V_per_m2": 0.06, "asymmetry": 0.84}}}, "structure": {"cell": {"a": 6.367, "b": 8.967, "c": 3.171}, "sites": [["Sc", "2a", 0, 0, 0], ["Ta", "2b", 0.5, 0, 0], ["Ta", "4f", 0.25, 0.25, 0.5], ["C", "4h", 0.2585, 0, 0.5], ["C", "4i", 0, 0.253, 0]], "relaxed_in": "r²SCAN", "starting_structure": "a calculated one from the Alexandria database"}, "ground_state": {"method": "r²SCAN", "program": "dft", "energy_above_hull_meV_per_atom": 0, "magnetic_order": "none"}, "notes_on_the_results": {"notes": ["At Ta1, Ta2, C1 and C2, a coarser mesh of k-points may change the gradient by up to a quarter, or by 0.04 × 10²¹ V/m² where it is small.", "Where the asymmetry is near 1, Vzz's sign and axis say little."]}, "run_times": {"this_property": ["r²SCAN single point with electric field gradients, 2 runs (8 atoms): 9 s (2,000 k-points) and 16 s (4,394 k-points) on 16 vCPUs (AMD EPYC)."]}}